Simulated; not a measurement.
{"formula": "La2Pt6CuB", "space_group": "R-3m", "property": "Bader charges", "method": {"name": "r²SCAN, with Bader's analysis of the density", "program": "our DFT code", "known_error": "In our tests on over 100 crystals, our DFT code's and VASP's mean charges of an element differed by 0.01 e in the median, and by about 0.3 e at most, in perchlorates, where our DFT code's match a calculation with all the electrons."}, "notes": ["A Bader charge is not an oxidation state: in a salt it's usually smaller, and in an alloy it also counts how the atoms share the space.", "Our own script averages the atoms' charges, and gives any maximum of the density on a bond between two like atoms of a non-metal or metalloid to those atoms.", "Electrons between the atoms, as in an electride, count as an atom's unless the density has a maximum there.", "The values leave out spin–orbit coupling."], "structure": {"cell": {"a": 5.636, "c": 19.935}, "sites": [["La", "6c", 0, 0, 0.2878], ["Pt", "18h", 0.1614, 0.8386, 0.1024], ["Cu", "3a", 0, 0, 0], ["B", "3b", 0, 0, 0.5]], "relaxed_in": "r²SCAN", "starting_structure": "a calculated one from the Alexandria database"}, "values": {"mean_charges_e": {"La": 1.69, "Pt": -0.64, "Cu": 0.11, "B": 0.36}, "mean_basin_volumes_Å3": {"La": 20.0, "Pt": 20.8, "Cu": 12.5, "B": 5.3}}, "ground_state": {"method": "r²SCAN", "program": "our DFT code", "energy_above_hull_meV_per_atom": 34, "magnetic_order": "none"}, "run_times": {"this_property": ["Our DFT code, r²SCAN single point with Bader charges (10 atoms, 675 k-points): 47 s on 4 vCPUs (AMD EPYC)."]}}